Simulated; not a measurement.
{"formula": "Rb2Tl2Cl5", "space_group": "Ima2", "property": "electric field gradients and quadrupole couplings", "method": {"name": "r²SCAN+rVV10", "program": "dft", "known_error": "In our tests on 74 crystals, 83 quadrupole couplings of various elements lay typically 10% from the measured ones, and within 25% four times in five, though small ones can be far off."}, "notes": ["The gradients are for atoms at rest. Vzz is the tensor's principal value of largest size. A coupling is the size of eQVzz/h, for the isotope's tabulated quadrupole moment Q (Stone, IAEA, INDC(NDS)-0833, 2021). A site's number counts its element's sites in the structure's order.", "Spin–orbit coupling is left out, which can move the gradients at and beside Tl. In our tests it moved some heavy elements' by next to nothing, and Bi's in Bi₂Se₃ by over half.", "We haven't compared a gradient at Tl1 and Tl2 with measurement, so the known error doesn't cover it."], "caution": "Some of these results are doubtful; see the notes after them.", "values": {"sites": {"Rb": {"Vzz_1e21_V_per_m2": -0.99, "asymmetry": 0.75, "isotope": "87Rb", "quadrupole_coupling_size_MHz": 3.2, "highest_NQR_line_MHz": 1.74}, "Tl1": {"Vzz_1e21_V_per_m2": -5.57, "asymmetry": 0.58}, "Tl2": {"Vzz_1e21_V_per_m2": 5.73, "asymmetry": 0.49}, "Cl1": {"Vzz_1e21_V_per_m2": -1.8, "asymmetry": 0.97, "isotope": "35Cl", "quadrupole_coupling_size_MHz": 3.56, "highest_NQR_line_MHz": 2.04}, "Cl2": {"Vzz_1e21_V_per_m2": 14.8, "asymmetry": 0.02, "Vzz_axis": "towards a neighbouring Tl", "isotope": "35Cl", "quadrupole_coupling_size_MHz": 29.2, "highest_NQR_line_MHz": 14.6}, "Cl3": {"Vzz_1e21_V_per_m2": 6.98, "asymmetry": 0.12, "Vzz_axis": "towards a neighbouring Tl", "isotope": "35Cl", "quadrupole_coupling_size_MHz": 13.8, "highest_NQR_line_MHz": 6.91}}}, "structure": {"cell": {"a": 22.381, "b": 8.059, "c": 7.065}, "sites": [["Rb", "8c", 0.1075, 0.0279, 0], ["Tl", "4a", 0, 0, 0.4998], ["Tl", "4b", 0.25, 0.5607, 0.0235], ["Cl", "4b", 0.25, 0.5708, 0.4628], ["Cl", "8c", 0.0163, 0.7499, 0.25], ["Cl", "8c", 0.1229, 0.0681, 0.499]], "relaxed_in": "r²SCAN+rVV10", "starting_structure": "a calculated one from the Alexandria database"}, "ground_state": {"method": "r²SCAN+rVV10", "program": "dft", "energy_above_hull_meV_per_atom": 98, "magnetic_order": "none"}, "notes_on_the_results": {"notes": ["By Löwdin's projections, Cl1's p orbital along the axis of Vzz holds 1.92 electrons, and the two across it 1.84 each on average; Cl2's p orbital along the axis of Vzz holds 1.62 electrons, and the two across it 1.93 each on average; Cl3's p orbital along the axis of Vzz holds 1.73 electrons, and the two across it 1.92 each on average. These counts move charge from anions to cations, so they compare only between sites with like neighbours, and to about 0.03 electron. In our tests such counts followed large changes of a gradient, but not always those of about 10%.", "At Rb, Tl1 and Tl2, a coarser mesh of k-points may change the gradient by up to a quarter, or by 0.04 × 10²¹ V/m² where it is small.", "Where the asymmetry is near 1, Vzz's sign and axis say little."]}, "run_times": {"this_property": ["r²SCAN+rVV10 single point with electric field gradients, 2 runs (18 atoms): 41 s (144 k-points) and 43 s (320 k-points) on 16 vCPUs (Intel Xeon).", "r²SCAN+rVV10 single point (18 atoms, 144 k-points): 54 s on 16 vCPUs (Intel Xeon).", "Together these used 37 vCPU-minutes."]}}